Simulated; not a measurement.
{"formula": "CrMoO4F", "space_group": "P4/nmm", "property": "lattice thermal conductivity", "of": {"temperature_K": 300}, "method": {"name": "harmonic phonons by finite displacements in r²SCAN+U", "program": "Our DFT code for the forces and phonopy 4.13 for the interpolation, with our own scripts for the force constants and sums", "known_error": "In our tests of r²SCAN, 11 of 136 crystals with a measured structure had an imaginary mode, and in 7 crystals whose lowest mode was at 20i to 73i cm⁻¹, VASP's lay within 9 cm⁻¹ of it."}, "notes": ["Its magnetic state has less symmetry than its space group, as has any distortion that comes with it, which can split modes, and where it makes two kinds of one named point, the softer is listed.", "The remaining notes are on the crystal's structure and ground state.", "In our tests on oxides, the gap in r²SCAN with a U missed measured ones by 0.5 eV on average, and was about as often too wide as too narrow.", "r²SCAN+U can choose the wrong magnetic order, or give one to a crystal that really has none."], "caution": "Some of these results are doubtful; see the notes after them.", "structure": {"origin_choice": 2, "cell": {"a": 6.824, "c": 3.941}, "sites": [["Cr", "2c", 0.25, 0.25, 0.252], ["Mo", "2a", 0.75, 0.25, 0], ["O", "8i", 0.25, 0.5352, 0.2492], ["F", "2c", 0.25, 0.25, 0.7513]], "relaxed_in": "r²SCAN+U (U = 1 eV on Cr and 2.7 eV on Mo)", "starting_structure": "a calculated one from the Open Quantum Materials Database"}, "values": {"conductivity_W_per_m_K": null}, "ground_state": {"method": "r²SCAN+U", "program": "our DFT code", "energy_above_hull_meV_per_atom": 21, "magnetic_order": "antiferromagnetic"}, "notes_on_the_results": {"notes": ["No conductivity was calculated, since the Boltzmann equation needs every phonon to be real.", "There are imaginary modes at 1 of the 6 wavevectors that were calculated. The lowest calculated mode is 68i cm⁻¹ at Γ. It has 100% of its kinetic energy on O, and moves the atoms mostly perpendicular to c. O moves furthest. So the crystal would distort at 0 K, unless zero-point motion prevents it. Heat can make such a structure stable, which harmonic phonons can't show."]}, "run_times": {"this_property": ["Our DFT code, r²SCAN+U single point, 53 runs (spin-polarised): from 15 s (28 atoms, 48 k-points) to 77 s (56 atoms, 24 k-points) on 16 vCPUs (AMD EPYC), summing to 44 min.", "Our DFT code, PBEsol+U single point (28 atoms, 3×3×3 k-mesh, spin-polarised): 16 s on 4 vCPUs (AMD EPYC).", "Our DFT code, PBEsol+U single point (28 atoms, 96 k-points, spin-polarised): 15 s on 16 vCPUs (AMD EPYC).", "Our DFT code, PBEsol+U relaxation (28 atoms, 3×3×3 k-mesh, spin-polarised, 5 steps): 11 s on 16 vCPUs (AMD EPYC).", "Our DFT code, PBEsol+U single point with band energies, 2 runs (28 atoms, 96 k-points, spin-polarised): 17 s (bands at 8 k-points) and 23 s (bands at 53 k-points) on 16 vCPUs (AMD EPYC).", "Our DFT code, PBEsol+U DFPT permittivity and Born charges with their ground state (28 atoms, 45 k-points, further k-points of its own for the field's response, spin-polarised): 84 s on 16 vCPUs (AMD EPYC).", "phonopy, phonon spectrum and thermal properties from given force constants (14 atoms): 3 s on 4 vCPUs (AMD EPYC).", "phonopy, phonon density of states from given force constants (14 atoms): 2 s on 4 vCPUs (AMD EPYC).", "Together these used 12 vCPU-hours."]}}